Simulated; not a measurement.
{"formula": "Li4Y3VO8", "space_group": "C2", "property": "band gap", "method": {"name": "HSE06, without phonons or spin–orbit coupling", "program": "dft", "known_error": "In our tests on seven magnetic oxides of Ti or V, HSE06's gap was 0.9 to 2.2 eV wider than the measured one."}, "notes": ["Whether the gap is direct is judged in the zone of the magnetic cell, which is twice as large as the crystal's primitive cell and folds its bands.", "Excitations within a partly filled d shell can absorb light far below this gap.", "The remaining notes are on the crystal's structure and ground state.", "r²SCAN+U can choose the wrong magnetic order, or give one to a crystal that really has none.", "With a U, an order of the d orbitals can distort a crystal far more than it really does."], "values": {"band_gap_eV": 3.27, "gap_type": "indirect", "least_direct_gap_eV": 3.3, "sizes_of_the_largest_moments_within_atomic_spheres_μB": {"V": 1.57}}, "structure": {"cell": {"a": 9.931, "b": 6.136, "c": 6.152, "beta": 91.8}, "sites": [["Li", "2a", 0, 0, 0], ["Li", "2b", 0, 0.5148, 0.5], ["Li", "4c", 0.209, 0.2263, 0.773], ["Y", "2a", 0, 0.5126, 0], ["Y", "4c", 0.2486, 0.2454, 0.2627], ["V", "2b", 0, 0.0038, 0.5], ["O", "4c", 0.0115, 0.2428, 0.2567], ["O", "4c", 0.0197, 0.7576, 0.7342], ["O", "4c", 0.2048, 0.0206, 0.5227], ["O", "4c", 0.2262, 0.4906, 0.9928]], "relaxed_in": "r²SCAN+U (U = 1 eV on V)", "starting_structure": "a calculated one from the Materials Project"}, "ground_state": {"method": "r²SCAN+U", "program": "dft", "energy_above_hull_meV_per_atom": 64, "band_gap_eV": 1.65, "magnetic_order": "antiferromagnetic"}, "notes_on_the_results": {"notes": ["The remaining notes are on the crystal's structure and ground state.", "The crystal's relaxation began in space group C222 with 16 atoms in the primitive cell, and didn't keep that symmetry.", "Another structure of this formula, one from the Materials Project in space group P1, lies 5 meV per atom below the crystal."]}, "run_times": {"this_property": ["HSE06 single point with band energies (32 atoms, 24 k-points, bands at 4 k-points, spin-polarised): 7.6 min on 16 vCPUs (Intel Xeon)."]}}